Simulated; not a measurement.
{"formula": "Sc8SiAs3Te4", "space_group": "R-3m", "property": "Bader charges", "method": {"name": "r²SCAN, with Bader's analysis of the density", "program": "our DFT code", "known_error": "In our tests on over 100 crystals, our DFT code's and VASP's mean charges of an element differed by 0.01 e in the median, and by about 0.3 e at most, in perchlorates, where our DFT code's match a calculation with all the electrons."}, "notes": ["A Bader charge is not an oxidation state: in a salt it's usually smaller, and in an alloy it also counts how the atoms share the space.", "Our own script averages the atoms' charges, and gives any maximum of the density on a bond between two like atoms of a non-metal or metalloid to those atoms.", "Electrons between the atoms, as in an electride, count as an atom's unless the density has a maximum there.", "The values leave out spin–orbit coupling."], "structure": {"cell": {"a": 7.972, "c": 20.023}, "sites": [["Sc", "6c", 0, 0, 0.2618], ["Sc", "18h", 0.1643, 0.8357, 0.0716], ["Si", "3a", 0, 0, 0], ["As", "9e", 0.5, 0, 0], ["Te", "3b", 0, 0, 0.5], ["Te", "9d", 0.5, 0, 0.5]], "relaxed_in": "r²SCAN", "starting_structure": "a calculated one from the Alexandria database"}, "values": {"mean_charges_e": {"Sc": 1.61, "Si": -2.03, "As": -1.85, "Te": -1.32}, "mean_basin_volumes_Å3": {"Sc": 11.8, "Si": 31.5, "As": 31.3, "Te": 36.9}}, "ground_state": {"method": "r²SCAN", "program": "our DFT code", "energy_above_hull_meV_per_atom": 26, "magnetic_order": "none"}, "run_times": {"this_property": ["Our DFT code, r²SCAN single point with Bader charges (16 atoms, 700 k-points): 24 s on 16 vCPUs (AMD EPYC)."]}}